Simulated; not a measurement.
{"formula": "Ho2Ni2In", "space_group": "P4/mbm", "property": "optical response and colour of a metal", "method": {"name": "r²SCAN", "program": "our DFT code", "known_error": "In our tests on 21 metals, its reflectance near 633 nm missed the measured one by 4 percentage points in the median, but by 19 to 28 in copper, TiN and AuAl₂, and in an earlier test by 38 in VN."}, "notes": ["The spectrum is that of independent particles, without local fields or spin–orbit coupling. The free electrons' damping isn't calculated, but taken as 0.1 eV. The transitions between bands are smeared by 0.1 eV, and their lifetimes, which would smooth peaks and dips, are left out.", "A reflectance is a flat surface's at normal incidence, and the colour is that of its mirror reflection in daylight. They and ε are means over polarisations. The film is free-standing and has that mean ε, and the sunlight is AM1.5G. The sphere is far smaller than the wavelength, and a value for a range is a mean over photon energy.", "The 4f electrons of Ho are held in the core, so every transition from or to them is missing.", "The lowest plasmon is taken as the first energy at which ε₁ rises through zero with an ε₂ under 2, or under 5 if that zero is sharp. The strongest peak of energy loss can lie far higher. Over 8 eV ε₁ often grazes zero, so the plasmon can be many eV wide, and another zero could have counted. Its energy hasn't been tested against measurement.", "The remaining notes are on the crystal's structure and ground state.", "A real form can lie above another if it is made at high pressure or temperature. DFT can also misrank two forms, as r²SCAN puts rutile above anatase, and hcp Co above bcc.", "Ho is calculated as trivalent, with its 4f electrons held in the core, so their moment and levels are left out. Its PAW file is pslibrary's, regenerated with an added f projector that was set by agreement with VASP."], "values": {"unscreened_plasma_energy_of_free_electrons_eV": 3.93, "least_unscreened_plasma_energy_over_polarisations_eV": 3.58, "polarisation_of_plasmon_and_onset": "along c", "lowest_plasmon_eV": 13.9, "interband_onset_eV": null, "reflectance_percent": {"450 nm": 53, "550 nm": 56, "633 nm": 57, "650 nm": 57}, "permittivity_at_633_nm": {"ε1": -3.8, "ε2": 19}, "interband_ε2": {"0.5 eV": 78, "0.75 eV": 60, "1 eV": 34, "1.25 eV": 31, "1.5 eV": 23, "2 eV": 19, "3 eV": 12, "5 eV": 6.8}, "plasmonic_quality_−ε1/ε2_at_633_nm": 0.2, "colour_CIELAB": {"L*": 80, "a*": 0, "b*": 3, "C*": 3}, "sunlight_absorbed_by_an_opaque_piece_percent": 38, "daylight_through_a_10_nm_film_percent": 26, "width_of_hyperbolic_range_eV": 0.0, "absorption_of_a_small_sphere_in_water_um2_per_um3": {"400 to 700 nm": 18, "700 to 1350 nm": 5.3}, "mean_interband_ε2_from_800_to_2500_nm": 43}, "structure": {"cell": {"a": 7.324, "c": 3.596}, "sites": [["Ho", "4g", 0.1757, 0.6757, 0], ["Ni", "4h", 0.3811, 0.8811, 0.5], ["In", "2b", 0, 0, 0.5]], "relaxed_in": "r²SCAN", "starting_structure": "a calculated one from the Materials Project"}, "ground_state": {"method": "r²SCAN", "program": "our DFT code", "energy_above_hull_meV_per_atom": 29, "magnetic_order_without_4f_moments": "none"}, "notes_on_the_results": {"notes": ["The free electrons' plasma energy is 3.93 eV (3.6 across c and 4.5 along c). The plasmon is given for light polarised along c, where the crystal conducts best. With the transitions between bands, the lowest plasmon lies at 13.90 eV, where that polarisation's ε₁ rises through zero and ε₂, with the free electrons' part, is 0.55.", "For light polarised along c, the ε₂ of the transitions between bands is already over 1 at 0.3 eV, the lowest energy that is looked at, so no onset is given. A clear window, in which it stays under 1 just above the plasmon, is looked for only where the plasmon lies under 5 eV.", "At 633 nm, depending on the polarisation, it reflects 55% across c and 62% along c, a contrast of 7 points.", "The absorption of a small sphere of it in water has no strong, clear peak between 0.5 and 5 eV, but rises to 76 μm² per μm³ by 5 eV. The sphere's plasmon needs ε₁ near −3.5 and a small ε₂.", "The remaining notes are on the crystal's structure and ground state.", "The crystal lies 29 meV per atom above another structure of this formula, one from the Materials Project in space group Cmmm."]}, "run_times": {"this_property": ["Our DFT code, r²SCAN single point with independent-particle optics (10 atoms, 300 k-points, 150-point k-mesh for the optics, 170 bands, k·p interpolation between the k-points): 1.7 min on 4 vCPUs (AMD EPYC)."]}}